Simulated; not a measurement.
{"formula": "CaAl2", "space_group": "Fd-3m", "property": "the elastic constants, and the bulk, shear and Young's moduli", "method": {"name": "small strains, starting from the crystal as relaxed in r²SCAN", "program": "our DFT code", "run_in": "r²SCAN", "as_run": ["Our DFT code strained the relaxed crystal, in r²SCAN."], "in_general": "The cell is strained slightly along each independent direction, its atoms are relaxed, and the elastic constants are read from the stresses, in the ground state's own method and magnetic order. The moduli are Hill's means for a dense polycrystal at 0 K. They say how a perfect crystal gives at first, and nothing of when it yields or breaks. Our DFT code, VASP or ABINIT gives the forces and stresses, and our own scripts fit the constants to them. Outside our DFT code they also relax the atoms, and they correct VASP's stress for its cutoff."}, "notes": ["Our DFT code strained the relaxed crystal, in r²SCAN."], "structure": {"origin_choice": 2, "cell": {"a": 7.983}, "sites": [["Ca", "8a", 0.125, 0.125, 0.125], ["Al", "16d", 0.5, 0.5, 0.5]], "relaxed_in": "r²SCAN", "starting_structure": "a measured one from the Crystallography Open Database"}, "values": {"bulk_modulus_in_GPa": 61, "shear_modulus_in_GPa": 45, "Young's_modulus_in_GPa": 109}, "notes_on_the_results": {"notes": ["Elastic constants in GPa (atoms relaxed under strains of about 2%): C₁₁ = 123, C₁₂ = 29.7, C₄₄ = 44.6.", "A polycrystal, by Hill's mean: bulk modulus 60.8 GPa, shear modulus 45.4 GPa, Young's modulus 109 GPa, Poisson's ratio 0.20."]}, "run_times": {"this_calculation": ["Our DFT code, r²SCAN relaxation in a fixed cell for the elastic constants, 2 runs (6 atoms, 12×12×12 k-mesh): 9 s (1 step) and 20 s (3 steps) on 16 vCPUs."]}}